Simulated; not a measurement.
{"formula": "VP3", "space_group": "Imm2", "property": "electric field gradients and quadrupole couplings", "method": {"name": "r²SCAN", "program": "dft", "known_error": "In our tests on 74 crystals, 83 quadrupole couplings of various elements lay typically 10% from the measured ones, and within 25% four times in five, though small ones can be far off."}, "notes": ["The gradients are for atoms at rest. Vzz is the tensor's principal value of largest size. A coupling is the size of eQVzz/h, for the isotope's tabulated quadrupole moment Q (Stone, IAEA, INDC(NDS)-0833, 2021). A site's number counts its element's sites in the structure's order."], "caution": "Some of these results are doubtful; see the notes after them.", "structure": {"cell": {"a": 3.13, "b": 7.501, "c": 4.828}, "sites": [["V", "2a", 0, 0, 0], ["P", "2b", 0, 0.5, 0.1306], ["P", "4d", 0, 0.3152, 0.7926]], "relaxed_in": "r²SCAN", "starting_structure": "a calculated one from the Alexandria database"}, "values": {"sites": {"V": {"Vzz_1e21_V_per_m2": -2.06, "asymmetry": 0.98, "isotope": "51V", "quadrupole_coupling_size_MHz": 2.59, "highest_NQR_line_MHz": 0.498}, "P1": {"Vzz_1e21_V_per_m2": -3.25, "asymmetry": 0.61}, "P2": {"Vzz_1e21_V_per_m2": 2.87, "asymmetry": 0.68}}}, "ground_state": {"method": "r²SCAN", "program": "dft", "energy_above_hull_meV_per_atom": 134, "magnetic_order": "none"}, "notes_on_the_results": {"notes": ["By Löwdin's projections, V's d orbitals hold 4.08 electrons, and dxy + dx²−y² − (dxz + dyz)/2 − dz² is −0.09, with z along the axis of Vzz. These counts move charge from anions to cations, so they compare only between sites with like neighbours, and to about 0.03 electron. A positive imbalance makes Vzz more positive, but uneven p orbitals, which aren't counted, often outweigh it.", "At P1 and P2, a coarser mesh of k-points may change the gradient by up to a quarter, or by 0.04 × 10²¹ V/m² where it is small.", "Where the asymmetry is near 1, Vzz's sign and axis say little.", "The remaining notes are on the crystal's structure and ground state.", "The ground state's bands, in r²SCAN, touch or overlap only slightly, and that functional can close a real gap."]}, "run_times": {"this_property": ["r²SCAN single point with electric field gradients, 2 runs (4 atoms): 10 s (6,912 k-points) and 24 s (18,225 k-points) on 16 vCPUs (AMD EPYC).", "r²SCAN single point (4 atoms, 3,600 k-points): 25 s on 4 vCPUs (Intel Xeon).", "Together these used 11 vCPU-minutes."]}}